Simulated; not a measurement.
{"film": "amorphous In–Ga–Zn oxide (In:Ga:Zn = 1:1:2)", "defect": "one added H", "series": "Added H atoms in amorphous In–Ga–Zn oxide (In:Ga:Zn = 1:1:2), from site to site", "method": "Plane-wave PAW DFT in our DFT code, at the one k-point (¼, ¼, ¼) and at the film's own fixed lattice. r²SCAN found the structures, with the middle of a smooth cutoff at 330 eV in the searches and then at 540 eV. HSE06, DD-PBE0 and HISS are single points at those structures, at 510 eV. DD-PBE0 has 1/ε∞ = 0.28 of exact exchange, by the film's calculated ε∞, and HISS is a double range-separated hybrid. An even number of electrons was relaxed without spin, and then tested for a lower magnetic state in r²SCAN, but in the hybrids only at saddles with a narrow gap. \"HSE06, relaxed\" is no single point, but has each structure converged again in HSE06. At each charge DFT relaxed starting structures about the site, and for a full shell that stayed there a learned potential proposed more. The lowest form at the site was taken, which needn't be the lowest in the cell. Where hops were searched, it then settled, step by step, into any lower minimum that it reaches with its electrons kept, either over less than 0.2 eV or, if that minimum is no hop away, by a way no higher than its lowest hop. Values are for the settled form unless they say otherwise. H was searched throughout one sphere, of radius 3.5 Å about an O, so its forms lie at different places. At +1 it's a hydroxyl. At −1 it was searched as H⁻ on metal, and separately as a hydroxyl beside two electrons that metals trap within 4.2 Å of the H, and a level takes the lower of those in each method unless it says otherwise. That second search mostly began by drawing two metals together as the O between them made way. It had no learned potential, hops or settling, so how fast its form arises is unknown, and charge 0 wasn't started from it. A formation energy has the Fermi level at the conduction edge, counts O from ½O₂ and H from ½H₂ at rest, and has Kumagai and Oba's correction for a charge's images. A level (q/q′) is the Fermi level at which those charges tie. Levels are counted from the same method's conduction edge in the perfect cell, with its atoms at rest, so a negative one is in the gap and a positive one in the band. That edge is at Γ, from a 2×2×2 mesh. Electrons that spread over more than a quarter of the atoms are the band's, and give no value. Atoms' shares and charges, lengths and harmonic wavenumbers are r²SCAN's. A free energy adds the ideal gas and three modes for each atom that comes or goes, and no other change in the film's vibrations or edges. To see whether the glass itself had relaxed, each full shell's form was undone, with any missing O put back in the best of up to 25 holes. A form one hop away wasn't, and may include such a gain. It's the end of one of the lowest few hops, and others may end lower. In, Ga and Zn count as bonded to O within 2.65, 2.35 and 2.5 Å, and to H within 2.45, 2.2 and 2.25. A bond to O is broken or made if it passes that by 0.15 Å on both sides. Coordinates are in Å from the O, the vacant site, the H or the middle of two H.", "film's_making": "The film is modelled by 8 cubic, periodic and stoichiometric cells of 162 atoms, with no surface and no hydrogen of their own. A learned potential cooled each from a melt, at 30 K/ps from 1,900 to 700 K, at no pressure. Most compositions were cooled more slowly, but those like this one then tend to crystallise. r²SCAN relaxed the cells to zero pressure, though a cube keeps a shear stress of about 1 GPa, and aged them: it put a vacancy (neutral, and +2) or a proton at each O, or a hydride beside each metal atom, relaxed, undid that and relaxed again, and kept any form that was over 0.04 eV lower with no O–O or metal–metal bond. A wider search can still find lower ones. A sputtered or ALD film isn't made so, and its structure may differ.", "known_errors": "At 34 sites r²SCAN's search was repeated with twice the effort and another seed. Of their 60 forms, 49 kept their energy within 0.05 eV. Seven came out lower, by up to 0.4 eV (about 30% of r²SCAN's gap), and four higher, by up to 0.75. Forms in five compositions were relaxed again in cells eight times as large, in r²SCAN at the lower cutoff and with no new search. Some bare vacancies then gave their electrons to the band, and fell by 0.4 to 1.5 eV (30% of r²SCAN's gap or more), so the small cell can hold forms that a film wouldn't. They were all three neutral ones whose filled level lay within 0.3 eV of the conduction edge, three of 13 from there to 0.7, and seven of nine at +1 within 0.6, but none of 13 deeper forms. With electrons kept at the defect, 39 levels moved by 0.05 eV (root mean square; 4% of that gap), and 81 formation energies by 0.06, but 20 others, in which more than five atoms move over 0.5 Å, by 0.18 (15%). At the same structures, 16 r²SCAN levels differed in VASP by 0.04 eV, and 40 formation energies by 0.07 (root mean squares; 3 and 5% of the gap). From each method's conduction edge, 29 levels lay on average 0.57 eV higher in r²SCAN than in the RPA with G₀W₀'s edge, and 0.40 higher in HSE06 (19 and 14% of G₀W₀'s gap). DD-PBE0's and HISS's differed from the RPA's by 2 and 5% of it (root mean squares), though their gaps are 17% wider. Those tests were made before the hydroxyl was searched at −1. With about twice the starts its energy stayed within 0.05 eV at 17 of 24 sites, fell at six, by up to 0.3 eV (about 25% of r²SCAN's gap), and rose at one, by 0.4. A site then also starts from the whole cell's other minima, which lowered about one in eight, by a median of 0.3 eV and up to 1.2. Others may be missed by as much. In cells eight times as large, 20 forms with two electrons trapped beside one H were relaxed again too. Five of the nine whose filled level lay over r²SCAN's conduction edge or within 0.3 eV of it gave them to the band, but none of 11 deeper ones. With their electrons kept, their levels moved by 0.05 eV (root mean square; 3% of r²SCAN's gap). With the hydroxyl, 13 r²SCAN levels differed in VASP by 0.02 eV (2% of the gap), and 11 lay on average 0.57 eV over the RPA's, HSE06's 0.36 over, DD-PBE0's 0.04 under and HISS's 0.06 over (19, 12, 1 and 2% of G₀W₀'s gap). The correction for images puts its whole charge at the H, which by a model of two point charges lowers its level by about 0.02 eV.", "lab_check": "We found no measured thermodynamic level or formation energy of this defect in an amorphous film, so those and their trends with composition are unchecked. r²SCAN and HSE06 make H a shallow donor in crystalline ZnO, In₂O₃ and β-Ga₂O₃, as H or muonium is observed to be, while DD-PBE0 and HISS put its (+1/−1) level 0.3 eV under β-Ga₂O₃'s conduction edge. In dense amorphous InGaZnO₄ each method makes the lowest H⁺ stabler than the lowest H⁻ up to the conduction edge, in all eight cells, and in HSE06 no neutral atom was stable at any of 58 sites, as measured carriers and muons imply. A hydroxyl beside two trapped electrons, which was searched after that check, is stabler than the cell's lowest H⁺ at the edge in one of them in DD-PBE0 and HISS, and in none in r²SCAN or HSE06. With no bar set, H⁻'s filled level there (at the 50 or so sites where it stood out from the valence band) was on average 27% shallower in HSE06 than a measured state that grows with H but may be OH's, and 3 to 6% deeper in HISS and DD-PBE0. Five of hydrogen's harmonic wavenumbers in crystalline ZnO and In₂O₃ were 5.3% from measured ones in r²SCAN (root mean square, with the stretches' anharmonicity taken out), which just misses our bar of 5%. HSE06's gap of amorphous InGaZnO₄ is 21% under measured ones, and DD-PBE0's and HISS's are 8 to 9% over.", "cell": {"atoms": "In18 Ga18 Zn36 O90", "side_Å": 12.79, "film's_density_g/cm³": 5.67}, "site": "cell 2, site 115, an O that was chosen at random, apart from its cell's others", "cell's_gap_eV": {"r²SCAN": 1.35, "HSE06": 2.46, "DD-PBE0": 3.45, "HISS": 3.37, "HSE06, relaxed": 2.51}, "calculated_static_permittivity_in_the_correction": 11.5, "charges": [{"charge": "+1", "starting_structures": "51, of which 10 went to another place or bonding", "hydrogen_is": "a hydroxyl", "hydrogen": [{"nearest_O_Å": 1.018, "next_O_Å": 1.58, "between_those_O_Å": 2.59, "nearest_O's_metals": "Zn at 2.13 Å (4 O), In at 2.17 Å (5 O), In at 2.39 Å (5 O)", "Bader_charge_e": 0.62}], "from_the_chosen_site_Å": 4.11, "film's_change": {"furthest_move": "O by 0.38 Å"}, "atoms_within_3.5_Å_xyz": "H 0.00 0.00 0.00; O 0.76 -0.06 0.67; O -1.35 -0.01 -0.82; In 0.84 2.05 1.14; Zn -0.14 -1.38 2.08; In 2.35 -1.07 -0.81; In -1.23 -2.17 -1.14; Zn -2.61 -0.27 0.82; O 0.72 -1.94 -1.84; O -0.54 -2.81 0.76; O 0.90 2.83 -0.88; O -1.21 2.82 0.80; Ga -2.24 0.88 -2.16; O -1.88 -0.82 2.60; O 2.01 0.88 -2.72", "H's_wavenumbers_cm⁻¹": [2712, 1253, 1140], "formation_energy_eV": {"r²SCAN": -0.94, "HSE06": -0.75, "DD-PBE0": -0.34, "HISS": -0.39, "HSE06, relaxed": -0.72}, "of_which_the_images'_correction_in_r²SCAN_eV": 0.13, "to_add_for_a_free_energy_eV": {"for its H, against 0.05 bar of H₂": {"100 °C": 0.44}}}, {"charge": "0", "searched_without": "any start from the hydroxyl beside trapped electrons, which with one electron may be a form too, and the lowest", "starting_structures": "2, of which 1 gave electrons to the conduction band", "hydrogen_is": "H on metal", "hydrogen": [{"nearest_O_Å": 2.322, "its_metals": "Zn at 1.80 Å (3 O), Zn at 1.83 Å (4 O)", "Bader_charge_e": -0.18}], "from_the_chosen_site_Å": 2.79, "film's_change": {"furthest_move": "O by 0.88 Å", "move_over_0.5_Å": "1 O and 1 Zn", "bonds_broken": "2 Zn–O", "bonds_made": "1 Zn–O"}, "formation_energy_eV": {"r²SCAN": 2.1, "HSE06": 2.51, "DD-PBE0": 2.57, "HISS": 2.76}}, {"charge": "−1", "searched_as": "H⁻ on metal", "starting_structures": "45, of which 8 went to another place or bonding and 12 gave electrons to the conduction band", "hydrogen_is": "H on metal", "hydrogen": [{"nearest_O_Å": 2.415, "its_metals": "Zn at 1.66 Å (3 O), Zn at 1.83 Å (4 O)", "Bader_charge_e": -0.44}], "from_the_chosen_site_Å": 2.84, "film's_change": {"furthest_move": "O by 1.07 Å", "move_over_0.5_Å": "1 O and 1 Zn", "bonds_broken": "2 Zn–O", "bonds_made": "1 Zn–O"}, "atoms_within_3.5_Å_xyz": "H 0.00 0.00 0.00; Zn -1.45 0.51 0.64; Zn 1.02 1.17 0.97; Ga 0.44 -1.96 0.92; O 1.14 -0.51 2.07; O -0.34 -2.49 -0.65; O -0.87 2.42 0.50; Zn 0.32 -1.62 -2.35; O -2.91 -0.45 -0.18; O 2.03 2.11 -0.44; O -1.22 -0.54 -2.71; O 2.03 -0.82 -2.09; Zn 1.95 1.07 -2.12; O -2.01 -0.21 2.46; O 2.20 -2.53 0.68; O 0.28 2.14 -2.74", "H's_wavenumbers_cm⁻¹": [1382, 1040, 719], "highest_filled_Kohn–Sham_level_with_over_8%_on_H,_where_near_or_over_the_valence_edge_eV": {"r²SCAN": -1.02, "HSE06": -2.03, "DD-PBE0": -2.99, "HISS": -2.83, "HSE06, relaxed": -2.06}, "formation_energy_eV": {"r²SCAN": 1.08, "HSE06": 0.97, "DD-PBE0": 0.57, "HISS": 0.72, "HSE06, relaxed": 0.94}, "of_which_the_images'_correction_in_r²SCAN_eV": 0.1, "a_lower_form_one_hop_away": {"hop": "H moves among the metals", "barrier_in_r²SCAN_eV": 0.69, "formation_energy_eV": {"r²SCAN": 0.51, "HSE06": 0.31, "DD-PBE0": -0.13, "HISS": -0.19, "HSE06, relaxed": 0.28}}, "to_add_for_a_free_energy_eV": {"for its H, against 0.05 bar of H₂": {"100 °C": 0.31}}}, {"charge": "−1", "searched_as": "a hydroxyl beside two trapped electrons", "starting_structures": "98, of which 8 went to another place or bonding, 33 gave electrons to the conduction band and 3 trapped their charge elsewhere in the film", "hydrogen_is": "a hydroxyl", "hydrogen": [{"nearest_O_Å": 0.981, "next_O_Å": 1.88, "between_those_O_Å": 2.8, "nearest_O's_metals": "In at 2.12 Å (5 O), In at 2.17 Å (5 O)", "Bader_charge_e": 0.6}], "trapped_electrons": {"of_the_highest_filled_level": "In with 3 O has 24% (and gains 0.89 e), Zn with 3 O has 14% (and gains 0.29 e)", "closest_of_those_metals": "In–Zn at 2.71 Å, against 3.05 in the perfect film"}, "from_the_chosen_site_Å": 2.86, "film's_change": {"furthest_move": "O by 3.89 Å", "move_over_0.5_Å": "8 O and 8 Zn", "bonds_broken": "4 In–O, 2 Ga–O and 11 Zn–O", "bonds_made": "1 In–O, 1 Ga–O and 11 Zn–O"}, "atoms_within_3.5_Å_xyz": "H 0.00 0.00 0.00; O -0.49 0.26 -0.81; O 0.97 0.28 1.59; In -0.82 2.34 -0.51; O 0.85 -2.22 -1.09; In 0.46 -0.69 -2.51; In 2.49 1.16 0.15; Zn 0.77 -1.50 2.27; Ga -0.10 1.38 2.62; O -0.69 -2.56 1.44; O 1.26 2.67 -0.71; Ga -0.61 -3.07 -0.40; O -0.94 2.59 1.55; Zn -2.41 -1.71 1.44; O -2.32 -2.37 -0.58", "H's_wavenumbers_cm⁻¹": [3416, 1059, 826], "trapped_electrons'_Kohn–Sham_level_eV": {"r²SCAN": -0.66, "HSE06": -1.33, "DD-PBE0": -2.22, "HISS": -1.88, "HSE06, relaxed": -1.34}, "formation_energy_eV": {"r²SCAN": 0.07, "HSE06": -0.1, "DD-PBE0": -0.48, "HISS": -0.28, "HSE06, relaxed": -0.13}, "of_which_the_images'_correction_in_r²SCAN_eV": 0.07, "relaxed_at_+1,_in_r²SCAN_at_the_lower_cutoff": {"over_the_form_given_at_+1_eV": 0.94, "film's_furthest_atom_from_its_first_place_Å": 2.83}}], "level_(+1/−1)_from_the_conduction_edge_eV": {"r²SCAN": 0.51, "HSE06": 0.33, "DD-PBE0": -0.07, "HISS": 0.05, "HSE06, relaxed": 0.29}, "that_level_with_each_form_at_−1_eV": {"searched as H⁻ on metal": {"r²SCAN": 1.01, "HSE06": 0.86, "DD-PBE0": 0.45, "HISS": 0.56, "HSE06, relaxed": 0.83}, "searched as a hydroxyl beside two trapped electrons": {"r²SCAN": 0.51, "HSE06": 0.33, "DD-PBE0": -0.07, "HISS": 0.05, "HSE06, relaxed": 0.29}}, "that_level_with_the_lower_forms_one_hop_away_eV": {"r²SCAN": 0.51, "HSE06": 0.33, "DD-PBE0": -0.07, "HISS": 0.05, "HSE06, relaxed": 0.29}, "stable_charge_at_the_conduction_edge,_before_any_hop": {"r²SCAN": "+1", "HSE06": "+1", "DD-PBE0": "−1", "HISS": "+1", "HSE06, relaxed": "+1"}, "those_methods_agree_on_it": false, "notes": ["At charge +1, it settled outside the places or the bonding that were searched, and the values are for where it went.", "At charge 0, in relaxed HSE06, the electrons lie in the conduction band, so there is no value.", "At charge 0, the program warns of gap_may_close in relaxed HSE06.", "At charge 0, relaxing in HSE06 led to another structure, with a move of 1.9 Å, so that has no value.", "In the first form at −1, the film doesn't go back once the defect is undone, but in r²SCAN stays 0.18 eV over where it began.", "In the second form at −1, the film doesn't go back once the defect is undone, but in r²SCAN stays 0.74 eV over where it began."], "note_on_the_runs": "A run of rough relaxations has up to four, with the time of all and the steps of the longest.", "run_times": ["rough r²SCAN relaxations of a search, in our DFT code, 31 runs (162 to 163 atoms): 45 to 845 s each on 8 vCPUs (AMD EPYC, Intel Xeon).", "relaxations with a learned potential, and not DFT, 2 runs (163 atoms): 4 to 6 s each on one shared H100.", "r²SCAN relaxation and single point, in our DFT code, 7 runs (162 to 163 atoms): 166 to 967 s each on 8 vCPUs (AMD EPYC, Intel Xeon).", "single points in HSE06, DD-PBE0, HISS, with the search for lower states, in our DFT code, 4 runs (162 to 163 atoms): 38 to 94 s each on one H200.", "HSE06 relaxation and single point, in our DFT code, 4 runs (162 to 163 atoms): 19 to 96 s each on one H200.", "r²SCAN force constants by finite differences, in our DFT code, 3 runs (163 atoms): 179 to 639 s each on 8 vCPUs (AMD EPYC, Intel Xeon).", "the molecule H₂ in each method, in our DFT code (2 atoms): 43 s on one H200.", "rough r²SCAN relaxations of a search, in our DFT code, 27 runs (162 to 163 atoms): 283 to 1,534 s each on 4 vCPUs (AMD EPYC, Intel Xeon).", "single points in HSE06, DD-PBE0, HISS, with the search for lower states, in our DFT code (163 atoms): 41 s on one H100.", "HSE06 relaxation and single point, in our DFT code (163 atoms): 23 s on one H100.", "single points in r²SCAN, HSE06, DD-PBE0, HISS, with the search for lower states, in our DFT code (162 atoms): 120 s on one H200.", "single points in HSE06, with the search for lower states, in our DFT code (162 atoms): 39 s on one H200."]}